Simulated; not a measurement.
{"formula": "Cu2InAlSe4", "space_group": "I-42m", "property": "band gap under pressure", "method": {"name": "r²SCAN, from cells of slightly less and more volume with the shape and atoms relaxed, at 0 K", "program": "dft", "known_error": "In our tests of r²SCAN on nine mostly stiff crystals without moments, the gap's dE/d ln V was on average 1.0 eV from the measured one and its dE/dP 7 meV per GPa, though a soft crystal's error per GPa can be many times that."}, "notes": ["The remaining notes are on the crystal's structure and ground state.", "r²SCAN puts Cu's and Ag's filled d levels too high, so such a compound's gap is typically 0.6 to 1.1 eV too narrow, and can close."], "structure": {"cell": {"a": 5.694, "c": 11.354}, "sites": [["Cu", "4d", 0, 0.5, 0.25], ["In", "2a", 0, 0, 0], ["Al", "2b", 0, 0, 0.5], ["Se", "8i", 0.2341, 0.2341, 0.3673]], "relaxed_in": "r²SCAN", "starting_structure": "a calculated one from the Alexandria database"}, "values": {"gap_slope_with_pressure_meV_per_GPa": 54.0, "gap_slope_with_log_volume_eV": -3.62, "least_direct_gap_slope_with_log_volume_eV": -3.62, "hydrostatic_bulk_modulus_GPa": 67.0}, "ground_state": {"method": "r²SCAN", "program": "dft", "energy_above_hull_meV_per_atom": 5, "band_gap_eV": 0.43, "magnetic_order": "none"}, "notes_on_the_results": {"notes": ["With 2% less and more volume (steps of 0.02 in ln V), and the shape and atoms relaxed, the pressure changes by +1.40 and −1.28 GPa, which is a bulk modulus of 67.0 GPa. Each 1% of volume changes a by 0.32% and c by 0.36%.", "The r²SCAN gap changes by +73 meV when squeezed and by −71 meV when stretched, so dE/d ln V is −3.62 eV and dE/dP is 54.0 meV per GPa.", "The gap stays direct, so the least direct gap has nearly the same slope."]}, "run_times": {"this_property": ["r²SCAN relaxation in a fixed cell, 5 runs (8 atoms, 200 k-points): from 15 s (1 step) to 28 s (3 steps) on 4 vCPUs (AMD EPYC), summing to 1.9 min.", "r²SCAN single point with band energies, 3 runs (8 atoms, 147 k-points, bands at 37 k-points): 16 to 18 s each on 4 vCPUs (AMD EPYC), summing to 51 s.", "Together these used 11 vCPU-minutes."]}}